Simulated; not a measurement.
{"formula": "Ca", "space_group": "Fm-3m", "property": "the elastic constants, and the bulk, shear and Young's moduli", "method": {"name": "small strains, starting from the crystal as relaxed in LDA", "program": "our DFT code", "run_in": "LDA", "as_run": ["Our DFT code strained the relaxed crystal, in LDA."], "in_general": "The cell is strained slightly along each independent direction, its atoms are relaxed, and the elastic constants are read from the stresses, in the ground state's own method and magnetic order. The moduli are Hill's means for a dense polycrystal at 0 K. They say how a perfect crystal gives at first, and nothing of when it yields or breaks. Our DFT code, VASP or ABINIT gives the forces and stresses, and our own scripts fit the constants to them. Outside our DFT code they also relax the atoms, and they correct VASP's stress for its cutoff."}, "notes": ["Our DFT code strained the relaxed crystal, in LDA."], "caution": "Some of these results are doubtful; see the notes after them.", "values": {"bulk_modulus_in_GPa": 19, "shear_modulus_in_GPa": 7, "Young's_modulus_in_GPa": 19}, "structure": {"cell": {"a": 5.336}, "sites": [["Ca", "4a", 0, 0, 0]], "relaxed_in": "LDA", "starting_structure": "a measured one from the Crystallography Open Database"}, "notes_on_the_results": {"notes": ["Elastic constants in GPa (atoms relaxed under strains of about 2%): C₁₁ = 23.7, C₁₂ = 17.1, C₄₄ = 11.6.", "A polycrystal, by Hill's mean: bulk modulus 19.3 GPa, shear modulus 7.0 GPa, Young's modulus 18.7 GPa, Poisson's ratio 0.34. The crystal is so anisotropic that the mean is only a rough guide, since Reuss's and Voigt's bounds put the shear modulus between 5.8 and 8.2 GPa."]}, "run_times": {"this_calculation": ["Our DFT code, LDA relaxation in a fixed cell for the elastic constants, 2 runs (1 atom, 22×22×22 k-mesh, 1 step): 4 s each on 4 vCPUs (AMD EPYC)."]}}